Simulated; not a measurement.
{"formula": "KLuZnS3", "space_group": "Cmcm", "property": "Bader charges", "method": {"name": "r²SCAN, with Bader's analysis of the density", "program": "our DFT code", "known_error": "In our tests on over 100 crystals, our DFT code's and VASP's mean charges of an element differed by 0.01 e in the median, and by about 0.3 e at most, in perchlorates, where our DFT code's match a calculation with all the electrons."}, "notes": ["A Bader charge is not an oxidation state: in a salt it's usually smaller, and in an alloy it also counts how the atoms share the space.", "Our own script averages the atoms' charges, and gives any maximum of the density on a bond between two like atoms of a non-metal or metalloid to those atoms.", "The remaining notes are on the crystal's structure and ground state.", "The gap in r²SCAN is typically 20 to 30% too narrow, by our tests."], "structure": {"cell": {"a": 3.909, "b": 14.151, "c": 10.351}, "sites": [["K", "4c", 0, 0.2562, 0.25], ["Lu", "4a", 0, 0, 0], ["Zn", "4c", 0, 0.5378, 0.25], ["S", "4c", 0, 0.9389, 0.25], ["S", "8f", 0, 0.3777, 0.5612]], "relaxed_in": "r²SCAN", "starting_structure": "a calculated one from the Open Quantum Materials Database"}, "values": {"mean_charges_e": {"K": 0.85, "Lu": 2.0, "Zn": 0.85, "S": -1.23}, "mean_basin_volumes_Å3": {"K": 21.6, "Lu": 13.6, "Zn": 12.6, "S": 31.8}}, "ground_state": {"method": "r²SCAN", "program": "our DFT code", "energy_above_hull_meV_per_atom": 28, "magnetic_order": "none"}, "run_times": {"this_property": ["Our DFT code, r²SCAN single point with Bader charges (12 atoms, 144 k-points): 37 s on 4 vCPUs (Intel Xeon)."]}}